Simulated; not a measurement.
{"formula": "Sr3Fe2RuO9", "space_group": "P-3m1", "property": "plasma frequency and Fermi velocity", "method": {"name": "r²SCAN+U (U = 2.5 eV on Fe)", "program": "The DFT code and BoltzTraP2 26.3.1", "known_error": "In our tests on 28 metals, its plasma frequencies missed the measured ones by 13% in the median and were mostly too high, most of all in the magnets Fe and FeSn, at 1.7 and 2.6 times the measured."}, "notes": ["BoltzTraP2 interpolated the bands from 394 irreducible k-points. The sums over the Fermi surface are at 300 K, without spin–orbit coupling. The plasma frequency is Drude's, unscreened. All electrons are taken to have one mean free path λ, which isn't calculated. Correlations that make electrons heavier are left out.", "These figures depend on the U, and this method can leave a real Mott insulator metallic.", "These are the figures of the magnetic order that is given, and can change much with that order.", "The remaining notes are on the crystal's structure and ground state.", "r²SCAN+U can choose the wrong magnetic order, or give one to a crystal that really has none."], "caution": "Some of these results are doubtful; see the notes after them.", "structure": {"cell": {"a": 5.513, "c": 6.772}, "sites": [["Sr", "1a", 0, 0, 0], ["Sr", "2d", "1/3", "2/3", 0.3293], ["Fe", "2d", "1/3", "2/3", 0.838], ["Ru", "1b", 0, 0, 0.5], ["O", "3e", 0.5, 0, 0], ["O", "6i", 0.1655, 0.8345, 0.665]], "relaxed_in": "r²SCAN+U (U = 2.5 eV on Fe)", "starting_structure": "a calculated one from the Alexandria database"}, "values": {"plasma_frequency_eV": 1.3, "rms_fermi_velocity_1e5_m_per_s": 3.46, "resistivity_times_mean_free_path_1e-16_ohm_m2": 107, "lowest_plasma_frequency_eV": 1.13, "highest_plasma_frequency_eV": 1.38, "resistivity_times_mean_free_path_along_best_axis_1e-16_ohm_m2": 98.9, "resistivity_times_mean_free_path_along_worst_axis_1e-16_ohm_m2": 127, "spin_polarisation_of_current_percent": 100}, "ground_state": {"method": "r²SCAN+U", "program": "dft", "energy_above_hull_meV_per_atom": 17, "magnetic_order": "ferrimagnetic"}, "notes_on_the_results": {"notes": ["The plasma frequency is 1.38 eV in the ab plane and 1.13 along c, with a root mean square of 1.30.", "The resistivity times λ is 98.9 × 10⁻¹⁶ Ω m² in the ab plane and 127 along c, with a harmonic mean of 107.", "The mean plasma frequency is 1.30 eV for the majority spin and 0.00 eV for the minority spin, which add in squares. In these sums the two spins have 0.06 and 0.00 states per eV and atom. With one relaxation time, the current's spin polarisation is 100%, in favour of the majority spin.", "In this method it has few carriers, whose number rests on a slight overlap of the bands, so these figures are only rough.", "The remaining notes are on the crystal's structure and ground state.", "The crystal comes out as a metal with its U, which suits insulators: a U favours moments, and an order of charges or orbitals that would open a gap can be missed.", "The ground state leaves out spin–orbit coupling, which is strong on Ru, and can change or remove the moments, and with them the order and any gap."]}, "run_times": {"this_property": ["r²SCAN+U single point with band energies, 5 runs (15 atoms, 486 k-points, spin-polarised): from 17 s (bands at 60 k-points) to 68 s (bands at 320 k-points) on 16 vCPUs (AMD EPYC), summing to 2.9 min.", "BoltzTraP2, band interpolation and Boltzmann transport, 3 runs (15 atoms, 5 bands): from 3 s (60 irreducible k-points) to 3 s (394 irreducible k-points) on 4 vCPUs (Intel Xeon), summing to 9 s.", "Together these used 47 vCPU-minutes."]}}